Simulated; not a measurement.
{"formula": "C10H7F3O3", "space_group": "P-1", "property": "band gap under pressure", "method": {"name": "r²SCAN+rVV10, from cells of slightly less and more volume with the shape and atoms relaxed, at 0 K", "program": "dft", "known_error": "In our tests of r²SCAN on nine mostly stiff crystals without moments, the gap's dE/d ln V was on average 1.0 eV from the measured one and its dE/dP 7 meV per GPa, though a soft crystal's error per GPa can be many times that."}, "notes": ["Its molecules, chains or layers are only weakly bound to one another, so the modulus, and any slope per GPa, is rough.", "The remaining notes are on the crystal's structure and ground state.", "In a crystal of molecules, the gap in r²SCAN+rVV10 was typically 35 to 45% narrower than by G₀W₀ in our tests."], "caution": "Some of these results are doubtful; see the notes after them.", "structure": {"cell": {"a": 5.859, "b": 8.455, "c": 10.071, "alpha": 66.24, "beta": 78.2, "gamma": 78.21}, "sites": [["C", "2i", 0.0389, 0.2193, 0.3131], ["C", "2i", 0.0818, 0.2116, 0.8215], ["C", "2i", 0.0701, 0.2056, 0.0648], ["C", "2i", 0.1623, 0.7096, 0.9402], ["C", "2i", 0.1494, 0.7035, 0.1812], ["C", "2i", 0.1901, 0.1669, 0.9436], ["C", "2i", 0.1818, 0.1604, 0.1945], ["C", "2i", 0.2219, 0.773, 0.6859], ["C", "2i", 0.2721, 0.6638, 0.0628], ["C", "2i", 0.3695, 0.681, 0.5855], ["H", "2i", 0.0772, 0.3506, 0.2884], ["H", "2i", 0.0933, 0.1339, 0.4192], ["H", "2i", 0.1744, 0.1804, 0.7288], ["H", "2i", 0.2364, 0.6695, 0.276], ["H", "2i", 0.369, 0.1011, 0.9476], ["H", "2i", 0.4252, 0.9337, 0.675], ["H", "2i", 0.4526, 0.601, 0.0637], ["O", "2i", 0.2778, 0.9399, 0.6384], ["O", "2i", 0.2906, 0.6674, 0.8266], ["O", "2i", 0.3835, 0.0847, 0.2059], ["F", "2i", 0.3152, 0.7663, 0.449], ["F", "2i", 0.331, 0.5154, 0.6297], ["F", "2i", 0.3995, 0.3203, 0.4202]], "relaxed_in": "r²SCAN+rVV10", "starting_structure": "a measured one from the Crystallography Open Database"}, "values": {"gap_slope_with_pressure_meV_per_GPa": -106, "gap_slope_with_log_volume_eV": 1.35, "least_direct_gap_slope_with_log_volume_eV": 1.33, "hydrostatic_bulk_modulus_GPa": 12.7}, "ground_state": {"method": "r²SCAN+rVV10", "program": "dft", "energy_above_hull_meV_per_atom": 261, "band_gap_eV": 2.95, "magnetic_order": "none"}, "notes_on_the_results": {"notes": ["With 2% less and more volume (steps of 0.02 in ln V), and the shape and atoms relaxed, the pressure changes by +0.28 and −0.23 GPa, which is a bulk modulus of 12.7 GPa. Each 1% of volume changes a by 0.33%, b by 0.44% and c by 0.15%, and the angles too.", "The r²SCAN+rVV10 gap changes by −27 meV when squeezed and by +26 meV when stretched, so dE/d ln V is 1.35 eV and dE/dP is −105.6 meV per GPa.", "The gap stays direct, so the least direct gap has nearly the same slope.", "Its elastic constants didn't settle whether the structure is mechanically stable, and these results are for it with its symmetry kept."]}, "run_times": {"this_property": ["r²SCAN+rVV10 relaxation in a fixed cell, 11 runs (46 atoms, 96 k-points): from 12 s (1 step) to 2.0 min (11 steps) on 16 vCPUs, summing to 9.7 min.", "r²SCAN+rVV10 single point with band energies, 3 runs (46 atoms, 24 k-points, bands at 76 k-points): 9 to 20 s each on 16 vCPUs, summing to 49 s.", "Together these used 2.8 vCPU-hours."]}}